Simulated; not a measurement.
{"formula": "PdCu5Al6", "space_group": "Cmmm", "property": "orbital make-up of the electronic states", "method": {"name": "r²SCAN, with Löwdin's projections of the states", "program": "our DFT code", "known_error": "In our tests on 61 crystals, our DFT code and VASP agreed within 0.05 eV on a centre and 1 point on a share nine times in ten, but another choice of orbitals often changes a share by 10 to 60% of itself, and typically moves a centre by 0.1 eV, or by 0.3 for an early metal's d and 0.7 for a metal's p."}, "notes": ["Our DFT code projects the states on free atoms' orbitals, made orthogonal by Löwdin's method, and our own script averages over energy, so counts and shares are approximate.", "A shell's centre is the mean energy of the middle 80% of its filled states, over all its element's atoms, and its marks are the means around their 10% and 90% points. Its count includes its share of the bonds, so a formally empty shell has one too.", "Energies are from the Fermi level, and states are counted down to −12 eV, or −17 for Al 3p. A shell may have gaps between its marks, so its centre is a mean and needn't be a level. Weight in a distant band can pull a mark far out, and the centre too.", "Densities of states are of both spins, and are converged to about 5%, except beside narrow peaks and in dips. Those at the Fermi level are averaged over about 0.1 eV, so beside a steep edge they take in its tail."], "caution": "Some of these results are doubtful; see the notes after them.", "structure": {"cell": {"a": 4.245, "b": 12.659, "c": 5.863}, "sites": [["Pd", "2a", 0, 0, 0], ["Cu", "2d", 0, 0, 0.5], ["Cu", "4i", 0, 0.3336, 0], ["Cu", "4j", 0, 0.3329, 0.5], ["Al", "4l", 0, 0.5, 0.2567], ["Al", "8n", 0, 0.169, 0.251]], "relaxed_in": "r²SCAN", "starting_structure": "a calculated one from the Alexandria database"}, "values": {"filled_shells": {"Pd 4d": {"electrons_per_atom": 9.4, "centre_eV": -5.03, "lower_mark_eV": -6.8, "upper_mark_eV": -3.1}, "Cu 3d": {"electrons_per_atom": 9.7, "centre_eV": -4.6, "lower_mark_eV": -5.8, "upper_mark_eV": -3.5}, "Al 3p": {"electrons_per_atom": 2.5, "centre_eV": -4.91, "lower_mark_eV": -9.1, "upper_mark_eV": -1.3}}, "states_at_the_fermi_level_per_eV_per_atom": 0.19, "mean_states_per_eV_per_atom_in_ranges_from_the_fermi_level": {"−1.5 to 0 eV": 0.19, "−0.3 to 0 eV": 0.17, "0 to 0.3 eV": 0.23, "0 to 1.5 eV": 0.34}, "shares_at_the_fermi_level_percent": {"Al 3p": 36, "Cu 3d": 10, "Pd 4d": 4, "the rest": 50}, "states_at_the_fermi_level_per_eV_per_atom_of_its_element": {"Pd 4d": 0.085, "Cu 3d": 0.045, "Al 3p": 0.13}}, "ground_state": {"method": "r²SCAN", "program": "our DFT code", "energy_above_hull_meV_per_atom": 41, "magnetic_order": "none"}, "notes_on_the_results": {"notes": ["Within 1.5 eV of the Fermi level the density of states, per eV and atom and averaged over about 0.1 eV, is highest (0.46) at +0.95 eV. Within 1.5 eV of the Fermi level it is lowest (0.17) at −0.10 eV.", "The rest of the states lies in shells that aren't named, such as most elements' outer s, or in no orbital, as between the atoms. At the Fermi level it is so large that the named shells are a poor description. Most metals' empty p shells aren't projected on, so their neighbours' counts and shares take in part of that weight."]}, "run_times": {"this_property": ["Our DFT code, r²SCAN single point with density of states (12 atoms, 486 k-points, 2,816-point k-mesh for the density of states): 23 s on 16 vCPUs (AMD EPYC)."]}}